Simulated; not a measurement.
{"formula": "ZnIn2SnO6", "space_group": "R3", "property": "a calculation that gave no result", "of": {"calculation": "a search for hops in a learned potential", "settings": {"ion": "O", "by": "interstitial"}}, "method": {"name": "a search for hops in a learned potential, for the crystal as relaxed in r²SCAN", "program": "UPET 0.3.1, and the DFT code"}, "notes": ["The remaining notes are on the crystal's structure and ground state.", "The gap of an oxide of Zn, Cd, In or tetravalent Sn in r²SCAN is often half the real one."], "structure": {"cell": {"a": 5.398, "c": 14.326}, "sites": [["Zn", "3a", 0, 0, 0], ["In", "3a", 0, 0, 0.2199], ["In", "3a", 0, 0, 0.7235], ["Sn", "3a", 0, 0, 0.5121], ["O", "9b", 0.012, 0.7118, 0.6112], ["O", "9b", 0.0198, 0.3137, 0.1135]], "relaxed_in": "r²SCAN", "starting_structure": "a calculated one from the Alexandria database"}, "ground_state": {"method": "r²SCAN", "program": "dft", "energy_above_hull_meV_per_atom": 40, "magnetic_order": "none"}, "notes_on_the_results": {"notes": ["No barrier is given for interstitial O, since the search in the learned potential failed to reach the saddle of a hop that may decide the barrier, and a second search, in PET-OMat, gave no sound path either. So DFT had no sound path to calculate. The search ran in the learned potential PET-MAD, in a supercell of 80 atoms that repeats every 10.8 Å, with the crystal's lattice held. The interstitial and its saddles were then relaxed again in a cell of 320 atoms (15.7 Å), whose energies are given. The potential has no notion of charge. The interstitial can rest in several forms. Form A is a pair of O atoms 1.49 Å apart that share one O1 site. Form B, which is 0.02 eV higher, is at (0.29, 0.10, 0.41), with 1 Sn at 2.11 Å, 1 Zn at 2.13 Å and 1 O at 1.50 Å. Form C, which is 0.02 eV higher, is a pair of O atoms 1.50 Å apart that share one O2 site. Form D, which is 0.27 eV higher, is at (0.13, 0.62, 0.58), with 1 Zn at 1.89 Å and 1 O at 1.48 Å. Energies are counted from the interstitial's lowest form. The interstitial's lowest hops are one from form A to form D, of 0.76 Å, with its saddle at 0.30 eV; one from form B to form D, in which 2 atoms move together, by 2.35 and 1.05 Å, at 0.94 eV; one from form C to form D, in which 3 atoms move together, by 2.35, 1.05 and 0.75 Å, at 0.94 eV; one from form A to form C, in which 3 atoms move, but not in step, by 1.81, 0.76 and 0.75 Å, at 0.96 eV; one from form B to form D, in which 2 atoms move together, by 2.79 and 0.76 Å, at 1.05 eV. Of 34 candidate hops, 18 were followed to a saddle. The search dropped 2 of the 34 beforehand, for lying over about 5 eV halfway or for sliding to another resting place. As the potential relaxes them, without DFT, the hops that it followed to a saddle cross the crystal along ⟨−1 1 1⟩ at 1.05 eV, which is at best an upper limit. That figure doesn't count as a value. Halfway along, and roughly relaxed by the potential in the smaller cell, 3 hops whose saddles weren't reached lie at 0.12 eV, 0.54 eV and 0.66 eV. The search broke down there, so that is no result. Their bands had their highest images at 1.19 eV, 11.52 eV and 1.27 eV when given up, which is no result either. The search was then repeated with PET-OMat as the potential. As the potential relaxes them, without DFT, the hops that it followed to a saddle cross the crystal along ⟨−1 1 1⟩ at 0.86 eV, which is at best an upper limit. That figure doesn't count as a value. Halfway along, and roughly relaxed by the potential in the smaller cell, 2 hops whose saddles weren't reached lie at 0.46 eV and 0.53 eV. The search broke down there, so that is no result. Their bands had their highest images at 17.77 eV and 1.81 eV when given up, which is no result either. Every barrier, place, length and energy here, but the perfect crystal's, comes from structures that the learned potential relaxed and DFT didn't. Fixed settings of the search for hops, unless a run says otherwise: BFGS relaxes the defect's forms to 0.015 eV/Å or for 150 steps, whichever comes first. Each hop is first relaxed halfway along, in up to 5 of the roomiest ways past the atoms in between. Only hops that may bear on a barrier, and a few more, get a band, by one of those ways. Another way gets one only if its middle lies below that band's top, so a lower way can be missed. A band starts with 5 to 9 images between its ends, and has springs of 1 eV/Å² and the improved tangent. FIRE moves it to 0.3 eV/Å or for 25 steps, and then, with its top image climbing and looser limits for the others, to 0.04 eV/Å or for 80 steps. A band that passes a resting place is split there. A top image that hasn't settled is then moved on its own, by BFGS. A hop is given up if its ends relax to other places, if over 0.12 eV/Å is left on its top image, or if an atom jumps over 2.2 Å between images. In a larger cell BFGS relaxes each form and saddle to 0.01 eV/Å or for 110 steps, with a saddle kept from moving along its unstable mode, or along its band if none is found. It counts as lost there if its fastest atom's distance to one of its 4 nearest neighbours changes by over 0.3 Å. Any band still running 120 minutes into the search is stopped, and so is any relaxation at 180 minutes. Fixed settings of the denser bands in PET-MAD: up to 12 hops that still have no saddle, and may decide the easiest path or the barrier that was asked for, get such bands from two starts, and keep the lower. Those have 7 to 35 images between their ends, whatever number the run has set, and springs of 5 eV/Å². FIRE moves them whole for up to 250 steps, and only then do their top images climb, by BFGS. They are given up 220 minutes into the search, and in this potential the search's other two limits on time are 180 minutes longer than usual. Within one search, any second potential only recalculates the energies, with no atom moved, and its figures aren't given here."]}, "run_times": {"this_calculation": ["The learned potential PET-MAD, relaxations and nudged elastic bands for an interstitial's hops, then single points of the smaller cell in PET-OMat (81 atoms, at least 18 paths, minima and saddles relaxed again with 321 atoms): 4.2 h on 16 vCPUs (AMD EPYC).", "The learned potential PET-OMat, relaxations and nudged elastic bands for an interstitial's hops, then single points of the smaller cell in PET-MAD (81 atoms, at least 19 paths, minima and saddles relaxed again with 321 atoms): 4.1 h on 16 vCPUs (Intel Xeon).", "Together these used 133 vCPU-hours."]}}